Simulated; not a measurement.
{"formula": "Sc5Mg2Ir2Au", "space_group": "P4/mbm", "property": "Bader charges", "method": {"name": "r²SCAN, with Bader's analysis of the density", "program": "our DFT code", "known_error": "In our tests on over 100 crystals, our DFT code's and VASP's mean charges of an element differed by 0.01 e in the median, and by about 0.3 e at most, in perchlorates, where our DFT code's match a calculation with all the electrons."}, "notes": ["A Bader charge is not an oxidation state: in a salt it's usually smaller, and in an alloy it also counts how the atoms share the space.", "Our own script averages the atoms' charges, and gives any maximum of the density on a bond between two like atoms of a non-metal or metalloid to those atoms.", "Electrons between the atoms, as in an electride, count as an atom's unless the density has a maximum there.", "The values leave out spin–orbit coupling."], "structure": {"cell": {"a": 10.987, "c": 3.487}, "sites": [["Sc", "2c", 0, 0.5, 0.5], ["Sc", "8j", 0.0726, 0.2014, 0.5], ["Mg", "4g", 0.1741, 0.6741, 0], ["Ir", "4g", 0.3686, 0.8686, 0], ["Au", "2a", 0, 0, 0]], "relaxed_in": "r²SCAN", "starting_structure": "a calculated one from the Alexandria database"}, "values": {"mean_charges_e": {"Sc": 1.42, "Mg": 0.73, "Ir": -3.19, "Au": -2.17}, "mean_basin_volumes_Å3": {"Sc": 13.1, "Mg": 15.8, "Ir": 39.1, "Au": 35.2}}, "ground_state": {"method": "r²SCAN", "program": "our DFT code", "energy_above_hull_meV_per_atom": 86, "magnetic_order": "none"}, "run_times": {"this_property": ["Our DFT code, r²SCAN single point with Bader charges (20 atoms, 224 k-points): 10 s on 16 vCPUs (AMD EPYC)."]}}